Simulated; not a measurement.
{"formula": "Fe3Pd12Au", "space_group": "P4/mmm", "property": "plasma frequency and Fermi velocity", "method": {"name": "r²SCAN", "program": "The DFT code and BoltzTraP2 26.3.1", "known_error": "In our tests on 28 metals, its plasma frequencies missed the measured ones by 13% in the median and were mostly too high, most of all in the magnets Fe and FeSn, at 1.7 and 2.6 times the measured."}, "notes": ["BoltzTraP2 interpolated the bands from 1467 irreducible k-points. The sums over the Fermi surface are at 300 K, without spin–orbit coupling. The plasma frequency is Drude's, unscreened. All electrons are taken to have one mean free path λ, which isn't calculated. Correlations that make electrons heavier are left out.", "These are the figures of the magnetic order that is given, and can change much with that order.", "The remaining notes are on the crystal's structure and ground state.", "r²SCAN puts the magnetic metals Cr, Fe and Co too low in energy beside many of their compounds, so one that has been made can seem unstable, most of all where that element is among its competing phases.", "r²SCAN can give a metal moments that are too large, or that the real one lacks, and can choose the wrong order."], "structure": {"cell": {"a": 3.886, "c": 15.552}, "sites": [["Fe", "1a", 0, 0, 0], ["Fe", "2g", 0, 0, 0.2491], ["Pd", "1c", 0.5, 0.5, 0], ["Pd", "1d", 0.5, 0.5, 0.5], ["Pd", "2h", 0.5, 0.5, 0.245], ["Pd", "4i", 0, 0.5, 0.1227], ["Pd", "4i", 0, 0.5, 0.3665], ["Au", "1b", 0, 0, 0.5]], "relaxed_in": "r²SCAN", "starting_structure": "a calculated one from the Alexandria database"}, "values": {"plasma_frequency_eV": 5.15, "rms_fermi_velocity_1e5_m_per_s": 4.86, "resistivity_times_mean_free_path_1e-16_ohm_m2": 12.0, "lowest_plasma_frequency_eV": 4.97, "highest_plasma_frequency_eV": 5.24, "resistivity_times_mean_free_path_along_best_axis_1e-16_ohm_m2": 10.9, "resistivity_times_mean_free_path_along_worst_axis_1e-16_ohm_m2": 15.0, "spin_polarisation_of_current_percent": 54}, "ground_state": {"method": "r²SCAN", "program": "dft", "energy_above_hull_meV_per_atom": 7, "magnetic_order": "ferromagnetic"}, "notes_on_the_results": {"notes": ["The plasma frequency is 5.24 eV in the ab plane and 4.97 along c, with a root mean square of 5.15.", "The resistivity times λ is 10.9 × 10⁻¹⁶ Ω m² in the ab plane and 15.0 along c, with a harmonic mean of 12.0.", "The mean plasma frequency is 4.53 eV for the majority spin and 2.46 eV for the minority spin, which add in squares. In these sums the two spins have 0.14 and 0.49 states per eV and atom, with root-mean-square velocities of 9.20 and 2.62 × 10⁵ m/s. With one relaxation time, the current's spin polarisation is 54%, in favour of the majority spin."]}, "run_times": {"this_property": ["r²SCAN single point with band energies, 20 runs (16 atoms, 1,152 k-points, spin-polarised): from 48 s (bands at 98 k-points) to 4.1 min (bands at 245 k-points) on 16 vCPUs, summing to 38 min.", "BoltzTraP2, band interpolation and Boltzmann transport, 5 runs (16 atoms): from 18 s (29 bands, 44 irreducible k-points) to 77 s (29 bands, 1,467 irreducible k-points) on 4 vCPUs (AMD EPYC), summing to 3.5 min.", "Together these used 10 vCPU-hours."]}}